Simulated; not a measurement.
{"formula": "AgCu2PS4", "space_group": "I-42m", "property": "surface energy and band edges", "of": {"face": "(0 0 1)", "termination": "half a plane of Cu, with 2 S at 1.19 Å beneath it as cut"}, "method": {"name": "r²SCAN on a slab, with HSE06 for the band edges that are marked so", "program": "dft", "known_error": "In our tests on ten faces, ionisation energies were on average 0.4 eV off in HSE06 and 0.8 in r²SCAN, and up to 1.1 and 1.7 too low (MgO), and seven faces' affinities 0.3 and 0.4 eV off on average, and up to 0.9 and 1.2; the surface energy is untested."}, "notes": ["The cut leaves half of one plane on each side, and a face that ends in a whole plane can have very different values.", "The cut breaks 13.2 Cu–S (2.30 Å) bonds per nm², for the two new faces together.", "The slab is bare and stoichiometric. A learned potential (PET-OMat) chose its cut and starting positions, from which r²SCAN relaxed it, with its middle held. A reconstruction may have been missed.", "The remaining notes are on the crystal's structure and ground state.", "r²SCAN puts Cu's and Ag's filled d levels too high, so such a compound's gap is typically 0.6 to 1.1 eV too narrow, and can close."], "caution": "Some of these results are doubtful; see the notes after them.", "values": {"surface_energy_J_per_m2": 0.36, "ionisation_energy_eV": 5.07, "electron_affinity_eV": 3.43, "ionisation_energy_hse06_eV": 5.62, "electron_affinity_hse06_eV": 3.08, "gap_at_face_eV": 1.63, "tensile_surface_stress_averaged_over_directions_N_per_m": 0.0, "outer_atoms_move_out_from_slab_middle_A": {"Cu": -1.03}}, "structure": {"cell": {"a": 5.503, "c": 9.73}, "sites": [["Ag", "2a", 0, 0, 0], ["Cu", "4d", 0, 0.5, 0.25], ["P", "2b", 0, 0, 0.5], ["S", "8i", 0.2139, 0.2139, 0.3722]], "relaxed_in": "r²SCAN", "starting_structure": "a calculated one from the Alexandria database", "slab": {"atoms": 40, "thickness_A": 24.3, "surface_cell": {"a": 5.5, "b": 5.5, "gamma": 90.0}}}, "ground_state": {"method": "r²SCAN", "program": "dft", "energy_above_hull_meV_per_atom": 0, "magnetic_order": "none"}, "notes_on_the_results": {"notes": ["Relaxing moves Cu atoms by up to 1.0 Å, so the values are of a face that has rearranged, and may no longer end as it was cut."]}, "run_times": {"this_property": ["The learned potential PET-OMat, first guess at the structure, which DFT may not use (8 atoms): 9 s on 4 vCPUs (Intel Xeon).", "The learned potential PET-OMat, screening and relaxations of candidate slabs, 3 runs (at most 128 atoms): from 55 s (1 face) to 5.9 min (13 faces) on 16 vCPUs (AMD EPYC), summing to 8.2 min.", "r²SCAN relaxation in a fixed cell, 8 runs (cell with vacuum): from 12 s (24 atoms, 9 k-points, 6 steps) to 66 s (80 atoms, 6 k-points, 5 steps) on 16 vCPUs (AMD EPYC), summing to 4.5 min.", "r²SCAN single point, 8 runs: from 7 s (8 atoms, 80 k-points) to 32 s (16 atoms, 72 k-points) on 4 vCPUs (AMD EPYC), summing to 2.8 min.", "r²SCAN single point, 14 runs: from 12 s (48 atoms, 4 k-points, cell with vacuum) to 3.2 min (96 atoms, 35 k-points, cell with vacuum) on 16 vCPUs (AMD EPYC), summing to 11 min.", "r²SCAN single point with band energies, 4 runs (cell with vacuum): from 35 s (40 atoms, 16 k-points, bands at 28 k-points) to 2.5 min (80 atoms, 12 k-points, bands at 17 k-points) on 16 vCPUs (AMD EPYC), summing to 5.7 min.", "r²SCAN single point with band energies (8 atoms, 75 k-points, bands at 1 k-point): 7 s on 4 vCPUs (AMD EPYC).", "HSE06 single point with band energies (8 atoms, 75 k-points, bands at 3 k-points): 27 s on 16 vCPUs (AMD EPYC).", "HSE06 single point, 4 runs (cell with vacuum): from 29 s (32 atoms, 4 k-points) to 2.2 min (48 atoms, 6 k-points) on 16 vCPUs (AMD EPYC), summing to 4.5 min.", "Together these used 9.4 vCPU-hours.", "These runs were for 5 cuts of its faces together."]}}